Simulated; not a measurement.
{"formula": "CoSbAs", "space_group": "Pmn2_1", "property": "orbital make-up of the electronic states", "method": {"name": "r²SCAN, with Löwdin's projections of the states", "program": "our DFT code", "known_error": "In our tests on 61 crystals, our DFT code and VASP agreed within 0.05 eV on a centre and 1 point on a share nine times in ten, but another choice of orbitals often changes a share by 10 to 60% of itself, and typically moves a centre by 0.1 eV, or by 0.3 for an early metal's d and 0.7 for a metal's p."}, "notes": ["Our DFT code projects the states on free atoms' orbitals, made orthogonal by Löwdin's method, and our own script averages over energy, so counts and shares are approximate.", "A shell's centre is the mean energy of the middle 80% of its filled states, over all its element's atoms, and its marks are the means around their 10% and 90% points. Its count includes its share of the bonds, so a formally empty shell has one too.", "Energies are from the Fermi level, and states are counted down to −12 eV, or −17 for Sb 5s, Sb 5p, As 4s and As 4p. A shell may have gaps between its marks, so its centre is a mean and needn't be a level. Weight in a distant band can pull a mark far out, and the centre too.", "Densities of states are of both spins, and are converged to about 5%, except beside narrow peaks and in dips. Those at the Fermi level are averaged over about 0.1 eV, so beside a steep edge they take in its tail.", "The rest of the states lies in shells that aren't named, such as most elements' outer s, or in no orbital, as between the atoms. Most metals' empty p shells aren't projected on, so their neighbours' counts and shares take in part of that weight.", "These states are calculated without spin–orbit coupling, which would split Sb 5p.", "The remaining notes are on the crystal's structure and ground state.", "r²SCAN puts the magnetic metals Cr, Fe and Co too low in energy beside many of their compounds, so one that has been made can seem unstable, most of all where that element is among its competing phases."], "structure": {"cell": {"a": 3.266, "b": 5.307, "c": 6.129}, "sites": [["Co", "2a", 0, 0.2246, 0], ["Sb", "2a", 0, 0.4382, 0.3675], ["As", "2a", 0, 0.0484, 0.6437]], "relaxed_in": "r²SCAN", "starting_structure": "a calculated one from the Alexandria database"}, "values": {"filled_shells": {"Co 3d": {"electrons_per_atom": 8.0, "centre_eV": -1.78, "lower_mark_eV": -3.6, "upper_mark_eV": -0.7}, "Sb 5s": {"electrons_per_atom": 1.7, "centre_eV": -9.43, "lower_mark_eV": -12.3, "upper_mark_eV": -4.7}, "Sb 5p": {"electrons_per_atom": 3.2, "centre_eV": -3.52, "lower_mark_eV": -8.3, "upper_mark_eV": -1.0}, "As 4s": {"electrons_per_atom": 1.7, "centre_eV": -11.06, "lower_mark_eV": -12.9, "upper_mark_eV": -6.4}, "As 4p": {"electrons_per_atom": 3.5, "centre_eV": -3.47, "lower_mark_eV": -6.9, "upper_mark_eV": -1.1}}, "states_at_the_fermi_level_per_eV_per_atom": 0.28, "mean_states_per_eV_per_atom_in_ranges_from_the_fermi_level": {"−1.5 to 0 eV": 1.0, "−0.3 to 0 eV": 0.37, "0 to 0.3 eV": 0.23, "0 to 1.5 eV": 0.37}, "shares_at_the_fermi_level_percent": {"Co 3d": 55, "Sb 5p": 21, "As 4p": 17, "Sb 5s": 2, "As 4s": 2, "the rest": 3}, "states_at_the_fermi_level_per_eV_per_atom_of_its_element": {"Co 3d": 0.46, "Sb 5s": 0.016, "Sb 5p": 0.18, "As 4s": 0.015, "As 4p": 0.15}}, "ground_state": {"method": "r²SCAN", "program": "our DFT code", "energy_above_hull_meV_per_atom": 63, "magnetic_order": "none"}, "notes_on_the_results": {"notes": ["Within 1.5 eV of the Fermi level the density of states, per eV and atom and averaged over about 0.1 eV, is highest (2.21) at the lower end of that range. Within 1.5 eV of the Fermi level it is lowest (0.19) at +0.45 eV.", "The remaining notes are on the crystal's structure and ground state.", "The crystal lies 63 meV per atom above another structure of this formula, one built by analogy with a form of RhSbAs, in space group P2_1/c."]}, "run_times": {"this_property": ["Our DFT code, r²SCAN single point with density of states (6 atoms, 462 k-points, 2,860-point k-mesh for the density of states): 30 s on 16 vCPUs (AMD EPYC)."]}}